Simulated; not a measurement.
{"formula": "SrNbO3", "space_group": "I4/mcm", "property": "orbital make-up of the electronic states", "method": {"name": "r²SCAN, with Löwdin's projections of the states", "program": "our DFT code", "known_error": "In our tests on 61 crystals, our DFT code and VASP agreed within 0.05 eV on a centre and 1 point on a share nine times in ten, but another choice of orbitals often changes a share by 10 to 60% of itself, and typically moves a centre by 0.1 eV, or by 0.3 for an early metal's d and 0.7 for a metal's p."}, "notes": ["Our DFT code projects the states on free atoms' orbitals, made orthogonal by Löwdin's method, and our own script averages over energy, so counts and shares are approximate.", "A shell's centre is the mean energy of the middle 80% of its filled states, over all its element's atoms, and its marks are the means around their 10% and 90% points. Its count includes its share of the bonds, so a formally empty shell has one too.", "What a shell has below the lowest energy that is counted, as in the 2s bands of N, O and F, is left out, so its count can be short.", "Energies are from the Fermi level, and states are counted down to −12 eV. A shell may have gaps between its marks, so its centre is a mean and needn't be a level. Weight in a distant band can pull a mark far out, and the centre too.", "Densities of states are of both spins, and are converged to about 5%, except beside narrow peaks and in dips. Those at the Fermi level are averaged over about 0.1 eV, so beside a steep edge they take in its tail.", "The rest of the states lies in shells that aren't named, such as most elements' outer s, or in no orbital, as between the atoms. Most metals' empty p shells aren't projected on, so their neighbours' counts and shares take in part of that weight.", "The empty d shell of Sr is projected on for the shares, and not for the counts.", "The d shell of Sr is wide enough to take in part of the neighbours' states, so its weight at the Fermi level can be too high.", "The remaining notes are on the crystal's structure and ground state.", "A measured crystal that otherwise matches it is reported with a distortion to a lower symmetry, which the calculated one lacks."], "structure": {"cell": {"a": 5.684, "c": 8.108}, "sites": [["Sr", "4b", 0, 0.5, 0.25], ["Nb", "4c", 0, 0, 0], ["O", "4a", 0, 0, 0.25], ["O", "8h", 0.2201, 0.7201, 0]], "relaxed_in": "r²SCAN", "starting_structure": "a calculated one from the Alexandria database"}, "values": {"filled_shells": {"Nb 4d": {"electrons_per_atom": 3.0, "centre_eV": -5.55, "lower_mark_eV": -8.3, "upper_mark_eV": -0.3}, "O 2p": {"electrons_per_atom": 5.0, "centre_eV": -6.14, "lower_mark_eV": -8.0, "upper_mark_eV": -4.7}}, "states_at_the_fermi_level_per_eV_per_atom": 0.25, "mean_states_per_eV_per_atom_in_ranges_from_the_fermi_level": {"−1.5 to 0 eV": 0.13, "−0.3 to 0 eV": 0.23, "0 to 0.3 eV": 0.28, "0 to 1.5 eV": 0.46}, "shares_at_the_fermi_level_percent": {"Nb 4d": 81, "O 2p": 14, "Sr 4d": 3, "the rest": 2}, "states_at_the_fermi_level_per_eV_per_atom_of_its_element": {"Sr 4d": 0.043, "Nb 4d": 1.0, "O 2p": 0.056}}, "ground_state": {"method": "r²SCAN", "program": "our DFT code", "energy_above_hull_meV_per_atom": 1, "magnetic_order": "none"}, "notes_on_the_results": {"notes": ["Within 1.5 eV of the Fermi level the density of states, per eV and atom and averaged over about 0.1 eV, is highest (0.72) at +1.25 eV. Unaveraged, it is under 0.002, as in a gap or a very light band, from about −4.18 to −1.23 eV."]}, "run_times": {"this_property": ["Our DFT code, r²SCAN single point with density of states, 2 runs (10 atoms, 9×9×9 k-mesh, 16×16×16 k-mesh for the density of states, spin-polarised): 37 to 40 s each on 16 vCPUs (AMD EPYC).", "Of these, the runs added for the analysis of the shells (methods run: r²SCAN) used 11 vCPU-minutes.", "Of these, the runs added for the analysis of the Fermi level (methods run: r²SCAN) used 9.9 vCPU-minutes.", "A calculation may also rest on runs that weren't added for it."]}}